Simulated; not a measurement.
{"material": "I4/mcm V₅Si₃(101) on R-3m Ti₅Al₂C₃(0001)", "family": "joints between two conductors", "design": {"substrate": "Ti5Al2C3", "film": "V5Si3", "fit": 1}, "method": "One abrupt interface between two stoichiometric slabs in vacuum, at 0 K, with the film strained to the substrate. Indices are on the axes of each space group's standard setting. Each crystal was relaxed beforehand in r²SCAN+rVV10 in VASP. The learned potential PET-MAD ranked its faces and endings, and with D3 chose the arrangement, and but for magnetic metals and some other magnets set the film's thinning and inner displacements and each slab's far face, which DFT holds as they are. r²SCAN+rVV10 in our DFT code (PAW, 480 eV, dipole correction) relaxed up to 6 Å on each side of the interface, and the same atoms of each slab alone, for up to three pairs of endings. The values are those of the pair with the highest work of separation less the cost of its two cuts, which is the potential's less what the bare slabs gain in DFT.", "check_against_measurements": {"summary": "The works were compared with published values for 30 pairs. The 6 pairs of solid elements, whose values rest on estimated surface energies, were 0.27 J/m² off (root mean square), but the 24 of a metal on a carbide, nitride or boride, mostly measured as liquid drops and then raised by 28% (the median by which the solid metals' calculated surface energies exceed their liquids' measured surface tensions), were 1.3 J/m² too high on average, and their differences hardly beat predicting none (1.15 against 1.26 J/m²). The work functions of 41 faces, nearly all of elements, were 0.31 eV off, and 0.11 eV too low on average. Works between other compounds, and the distance, are unchecked. About a fifth of the library was added after this comparison: most of its magnets, ordered alloys and semimetals, every crystal of over 24 atoms, and those with Pr, Nd or a noble gas.", "properties": {"work of separation": {"bar": "missed, with an error in a change of 1.18 J/m², against a bar of 0.45 and 1.44 for predicting no change", "least_change_taken_as_resolved": "1.45 J/m²"}, "contact potential": {"bar": "missed, with an error in a change of 0.41 eV, against a bar of 0.30 and 0.82 for predicting no change", "least_change_taken_as_resolved": "0.45 eV"}}}, "warnings": ["Nothing tests how far the two crystals would react in time, or whether this interface could be grown. Other faces, endings or oxygen contents can give very different values."], "substrate": {"formula": "Ti5Al2C3", "space_group": "R-3m", "lattice_lengths_A": [3.061, 3.061, 48.44], "face": "(0001)", "cells_in_the_ending": 1, "outer_planes_before_relaxing": "Ti, C at 1.1 Å, Ti at 2.4 Å", "on_the_relaxed_bare_face": "each element's outermost atom lies at a depth of 0.0 Å for Ti, 1.0 Å for C and 7.0 Å for Al", "bare_work_function_eV": 4.82}, "film": {"formula": "V5Si3", "space_group": "I4/mcm", "lattice_lengths_A": [9.34, 9.34, 4.69], "face": "(101)", "cells_in_the_ending": 1, "outer_planes_before_relaxing": "V, VSi at 0.5 Å, V₂Si at 0.8 Å, Si at 1.1 Å", "on_the_relaxed_bare_face": "each element's outermost atom lies at a depth of 0.0 Å for V and 0.1 Å for Si", "note": "The lattice lengths are the unstrained crystal's, and the bare levels the strained film's.", "bare_work_function_eV": 4.37}, "fit": "2 cells of V₅Si₃(101) on 12 of Ti₅Al₂C₃(0001), with [010] along [2-1-10], in 97.4 Å² and 216 atoms; the film is strained by +1.5% and −1.7% in the plane and +0.1% along its normal", "values": {"work_of_separation_J_per_m2": 4.25, "shortest_distance_across_A": 2.46, "contact_potential_eV": -0.46}, "standard_errors": {"work_of_separation_J_per_m2": 0.04, "contact_potential_eV": 0.03, "shortest_distance_across_A": 0.01}, "definitions": {"work_of_separation_J_per_m2": "The energy to part the interface into two relaxed slabs, with the film still strained.", "shortest_distance_across_A": "The shortest distance between an atom of the substrate and one of the film.", "contact_potential_eV": "The film's work function less the substrate's, on the bare faces that join.", "standard_errors": "Rough allowances for tied endings, a field in a slab, charge in r²SCAN's bands or a semimetal's gap on the k-mesh. They aren't statistical, and leave out the method's own error."}, "search": ["the learned potential PET-MAD, with D3's dispersion, relaxed 126 placings of 9 pairs of endings, and has a work of separation of 4.85 J/m² for this one", "Ti₅Al₂C₃ ends, before relaxing and in one cell of its face, in Ti, C at 1.1 Å, Ti at 2.4 Å", "V₅Si₃ ends, before relaxing and in one cell of its face, in V, VSi at 0.5 Å, V₂Si at 0.8 Å, Si at 1.1 Å"], "other_endings": ["in the same DFT with V₅Si₃ ending in VSi, V₂Si at 0.4 Å, Si at 0.7 Å, V at 1.1 Å, which ranks 0.12 J/m² behind: contact potential −0.51 eV and work of separation 4.32 J/m², with a bare work function of 4.32 eV for V₅Si₃ and Si–Ti nearest across (its joined cell's furthest atom, of V, moved 0.34 Å)", "in the same DFT with V₅Si₃ ending in V, V at 0.6 Å, VSi at 1.1 Å, V₂Si at 1.4 Å, which ranks 0.39 J/m² behind: contact potential −0.98 eV and work of separation 4.04 J/m², with a bare work function of 3.85 eV for V₅Si₃ and V–Ti nearest across (its joined cell's furthest atom, of V, moved 0.83 Å)", "another pair of endings ties with the first, in this ranking or in the potential's alone, so its values could have come first"], "bonding": "shortest distance across 2.46 Å (V–Ti, the film's atom first); contacts within 1.17 times their covalent radii and 0.7 Å of both atoms' shortest: V–Ti 20.5 per nm² at 2.46–3.37 Å, Si–Ti 15.4 per nm² at 2.50–3.02 Å", "structure": {"cell_A": [[-4.591, -7.953, 0.0], [9.183, -5.302, 0.0], [0.0, 0.0, 40.32]], "symbols": "Al Ti C Ti Al Ti C Ti C Ti Al Ti C Ti Al Ti C Ti C Ti Al Ti C Ti Al Ti C Ti C Ti Al Ti C Ti Al Ti C Ti C Ti Al Ti C Ti Al Ti C Ti C Ti Al Ti C Ti Al Ti C Ti C Ti Al Ti C Ti Al Ti C Ti C Ti Al Ti C Ti Al Ti C Ti C Ti Al Ti C Ti Al Ti C Ti C Ti Al Ti C Ti Al Ti C Ti C Ti Al Ti C Ti Al Ti C Ti C Ti Al Ti C Ti Al Ti C Ti C Ti V Si V V Si V Si V V Si V V Si V Si V V Si V V Si V Si V V Si V V Si V Si V V Si V V Si V Si V V Si V V Si V Si V V Si V V Si V Si V V Si V V Si V Si V V Si V V Si V Si V V Si V V Si V Si V V Si V V Si V Si V V Si V V Si V Si V", "substrate_atoms": 120, "positions_from_the_learned_potential_A": [[0.01, -7.07, 6.7], [-1.53, -7.95, 8.93], [-1.53, -6.19, 10.09], [0.0, -7.07, 11.23], [-1.53, -7.95, 13.48], [-0.0, -7.07, 15.76], [-1.54, -6.18, 16.84], [-1.55, -7.95, 18.13], [-0.04, -7.08, 19.37], [-1.47, -6.19, 20.6], [-1.52, -4.42, 6.7], [-3.06, -5.3, 8.93], [6.12, -8.84, 10.09], [-1.53, -4.42, 11.23], [-3.06, -5.3, 13.48], [-1.53, -4.42, 15.76], [6.12, -8.84, 16.84], [-3.06, -5.3, 18.18], [-1.54, -4.41, 19.47], [6.07, -8.75, 20.5], [4.6, -9.72, 6.7], [3.06, -10.6, 8.93], [3.06, -8.84, 10.09], [4.59, -9.72, 11.23], [3.06, -10.6, 13.48], [4.59, -9.72, 15.76], [3.06, -8.84, 16.83], [3.08, -10.58, 18.16], [4.56, -9.7, 19.45], [3.0, -8.8, 20.68], [3.07, -7.07, 6.7], [1.53, -7.95, 8.93], [1.53, -6.19, 10.09], [3.06, -7.07, 11.23], [1.53, -7.95, 13.48], [3.06, -7.07, 15.76], [1.52, -6.19, 16.83], [1.54, -7.96, 18.13], [3.06, -7.08, 19.42], [1.47, -6.17, 20.38], [1.54, -4.42, 6.7], [0.0, -5.3, 8.93], [0.0, -3.54, 10.09], [1.53, -4.42, 11.23], [0.0, -5.3, 13.48], [1.53, -4.42, 15.76], [-0.01, -3.54, 16.83], [-0.04, -5.28, 18.14], [1.51, -4.4, 19.37], [-0.0, -3.51, 20.59], [0.01, -1.77, 6.7], [-1.53, -2.65, 8.93], [7.65, -6.19, 10.09], [0.0, -1.77, 11.23], [-1.53, -2.65, 13.48], [-0.0, -1.77, 15.76], [7.66, -6.19, 16.83], [-1.53, -2.67, 18.13], [0.03, -1.79, 19.41], [7.72, -6.12, 20.37], [6.13, -7.07, 6.7], [4.59, -7.95, 8.93], [4.59, -6.19, 10.09], [6.12, -7.07, 11.23], [4.59, -7.95, 13.48], [6.12, -7.07, 15.76], [4.59, -6.19, 16.83], [4.58, -7.95, 18.16], [6.12, -7.03, 19.39], [4.58, -6.19, 20.55], [4.6, -4.42, 6.7], [3.06, -5.3, 8.93], [3.06, -3.54, 10.09], [4.59, -4.42, 11.23], [3.06, -5.3, 13.48], [4.59, -4.42, 15.76], [3.06, -3.54, 16.83], [3.06, -5.32, 18.12], [4.61, -4.45, 19.38], [3.1, -3.6, 20.45], [-1.52, -9.72, 6.7], [1.53, -2.65, 8.93], [1.53, -0.88, 10.09], [3.06, -1.77, 11.23], [1.53, -2.65, 13.48], [3.06, -1.77, 15.76], [1.53, -0.88, 16.83], [1.52, -2.66, 18.12], [3.04, -1.82, 19.37], [1.55, -0.94, 20.54], [-3.06, -7.07, 6.7], [0.0, -0.0, 8.93], [4.59, -11.49, 10.09], [-3.06, -7.07, 11.23], [-4.59, -7.95, 13.48], [-3.06, -7.07, 15.76], [4.6, -11.48, 16.84], [-4.56, -7.93, 18.13], [-3.03, -7.07, 19.49], [4.61, -11.48, 20.57], [3.07, -12.37, 6.7], [6.12, -5.3, 8.93], [6.12, -3.54, 10.09], [7.65, -4.42, 11.23], [6.12, -5.3, 13.48], [7.65, -4.42, 15.76], [1.54, -11.48, 16.83], [6.13, -5.3, 18.11], [3.09, -12.32, 19.38], [6.1, -3.54, 20.5], [1.54, -9.72, 6.7], [4.59, -2.65, 8.93], [0.0, -8.84, 10.09], [1.53, -9.72, 11.23], [0.0, -10.6, 13.48], [1.53, -9.72, 15.76], [-0.0, -8.84, 16.83], [4.6, -2.66, 18.11], [1.55, -9.72, 19.42], [-0.04, -8.9, 20.41], [2.09, -9.42, 33.62], [-2.12, -7.66, 33.44], [6.34, -4.46, 33.18], [0.09, -0.25, 33.26], [4.59, -2.7, 33.44], [2.13, -2.06, 32.88], [1.5, -4.45, 33.02], [0.11, -8.28, 32.49], [3.75, -4.54, 31.98], [2.33, -8.41, 31.35], [1.62, -10.76, 31.36], [8.35, -4.83, 31.24], [-0.77, -10.15, 31.16], [-2.58, -8.34, 30.97], [5.9, -5.17, 30.78], [1.74, -3.39, 30.49], [0.28, -8.39, 29.76], [2.98, -5.28, 29.45], [4.6, -3.48, 29.18], [2.86, -12.25, 29.08], [2.84, -1.68, 29.07], [0.38, -1.03, 28.94], [1.92, -9.97, 28.74], [-1.73, -7.23, 28.35], [1.89, -3.5, 27.72], [0.53, -7.38, 27.31], [-0.23, -9.71, 27.11], [6.47, -3.77, 26.98], [-2.68, -9.05, 26.98], [2.45, -5.93, 26.9], [4.05, -4.12, 26.59], [2.18, -8.95, 26.3], [-1.57, -7.34, 25.59], [1.14, -4.21, 25.29], [2.73, -2.37, 25.04], [5.57, -3.26, 24.79], [0.94, -0.57, 24.88], [7.75, -5.27, 24.77], [0.12, -8.94, 24.71], [3.25, -4.79, 24.05], [2.38, -9.06, 23.62], [5.36, -4.85, 22.83], [-2.03, -8.5, 23.08], [-0.01, -10.42, 22.72], [0.06, -0.04, 22.57], [2.88, -11.52, 22.86], [2.11, -2.94, 22.62], [0.37, -7.74, 22.56], [-0.2, -2.79, 33.62], [4.76, -6.34, 33.44], [-0.54, -5.79, 33.18], [2.38, -6.88, 33.26], [-2.29, -4.03, 33.44], [4.43, -8.69, 32.88], [3.79, -11.08, 33.02], [6.99, -6.96, 32.49], [-3.14, -5.86, 31.98], [0.04, -1.79, 31.35], [-0.68, -4.13, 31.36], [1.46, -6.16, 31.24], [6.12, -8.82, 31.16], [4.3, -7.02, 30.97], [-0.99, -6.5, 30.78], [4.04, -10.02, 30.49], [7.17, -7.06, 29.76], [5.28, -11.91, 29.45], [-2.28, -4.8, 29.18], [0.56, -5.62, 29.08], [5.14, -8.31, 29.07], [2.68, -7.65, 28.94], [-0.38, -3.35, 28.74], [5.16, -5.9, 28.35], [4.18, -10.13, 27.72], [7.4, -6.04, 27.3], [6.66, -8.38, 27.14], [-0.39, -5.11, 27.02], [4.23, -7.72, 26.98], [4.74, -12.55, 26.88], [-2.82, -5.46, 26.65], [-0.12, -2.32, 26.31], [5.31, -5.97, 25.52], [3.41, -10.85, 25.28], [5.02, -9.05, 25.07], [-1.3, -4.52, 24.93], [3.25, -7.17, 24.9], [0.86, -6.59, 24.77], [6.97, -7.61, 24.78], [5.58, -11.48, 24.13], [-0.05, -2.4, 23.57], [-1.34, -6.2, 23.25], [4.83, -7.38, 23.07], [-2.14, -3.9, 22.83], [2.52, -6.7, 22.61], [0.67, -4.94, 22.83], [4.62, -9.74, 22.61], [7.05, -6.55, 22.64]], "relaxed_positions_A": [[0.01, -7.07, 6.7], [-1.53, -7.95, 8.93], [-1.53, -6.19, 10.09], [0.0, -7.07, 11.23], [-1.53, -7.95, 13.48], [0.0, -7.07, 15.76], [-1.54, -6.18, 16.84], [-1.54, -7.95, 18.13], [-0.03, -7.07, 19.38], [-1.46, -6.18, 20.58], [-1.52, -4.42, 6.7], [-3.06, -5.3, 8.93], [6.12, -8.84, 10.09], [-1.53, -4.42, 11.23], [-3.06, -5.3, 13.48], [-1.53, -4.42, 15.76], [6.12, -8.84, 16.85], [-3.05, -5.3, 18.17], [-1.54, -4.41, 19.47], [6.09, -8.76, 20.51], [4.6, -9.72, 6.7], [3.06, -10.6, 8.93], [3.06, -8.84, 10.09], [4.59, -9.72, 11.23], [3.06, -10.6, 13.48], [4.59, -9.72, 15.76], [3.07, -8.84, 16.85], [3.07, -10.59, 18.16], [4.57, -9.71, 19.46], [3.01, -8.81, 20.63], [3.07, -7.07, 6.7], [1.53, -7.95, 8.93], [1.53, -6.19, 10.09], [3.06, -7.07, 11.23], [1.53, -7.95, 13.48], [3.06, -7.07, 15.76], [1.53, -6.19, 16.83], [1.54, -7.96, 18.13], [3.05, -7.08, 19.42], [1.47, -6.18, 20.4], [1.54, -4.42, 6.7], [0.0, -5.3, 8.93], [0.0, -3.54, 10.09], [1.53, -4.42, 11.23], [0.0, -5.3, 13.48], [1.53, -4.42, 15.76], [-0.0, -3.53, 16.84], [-0.02, -5.29, 18.13], [1.53, -4.41, 19.38], [0.02, -3.54, 20.56], [0.01, -1.77, 6.7], [-1.53, -2.65, 8.93], [7.65, -6.19, 10.09], [0.0, -1.77, 11.23], [-1.53, -2.65, 13.48], [0.0, -1.77, 15.76], [7.66, -6.19, 16.84], [-1.53, -2.66, 18.14], [0.02, -1.78, 19.43], [7.7, -6.17, 20.44], [6.13, -7.07, 6.7], [4.59, -7.95, 8.93], [4.59, -6.19, 10.09], [6.12, -7.07, 11.23], [4.59, -7.95, 13.48], [6.12, -7.07, 15.76], [4.59, -6.19, 16.84], [4.58, -7.96, 18.15], [6.11, -7.04, 19.4], [4.59, -6.2, 20.52], [4.6, -4.42, 6.7], [3.06, -5.3, 8.93], [3.06, -3.54, 10.09], [4.59, -4.42, 11.23], [3.06, -5.3, 13.48], [4.59, -4.42, 15.76], [3.06, -3.54, 16.83], [3.06, -5.31, 18.12], [4.61, -4.45, 19.39], [3.11, -3.57, 20.47], [-1.52, -9.72, 6.7], [1.53, -2.65, 8.93], [1.53, -0.88, 10.09], [3.06, -1.77, 11.23], [1.53, -2.65, 13.48], [3.06, -1.77, 15.76], [1.53, -0.88, 16.84], [1.53, -2.66, 18.13], [3.05, -1.8, 19.38], [1.56, -0.93, 20.54], [-3.06, -7.07, 6.7], [0.0, -0.0, 8.93], [4.59, -11.49, 10.09], [-3.06, -7.07, 11.23], [-4.59, -7.95, 13.48], [-3.06, -7.07, 15.76], [4.6, -11.49, 16.85], [-4.57, -7.95, 18.14], [-3.03, -7.07, 19.49], [4.6, -11.5, 20.56], [3.07, -12.37, 6.7], [6.12, -5.3, 8.93], [6.12, -3.54, 10.09], [7.65, -4.42, 11.23], [6.12, -5.3, 13.48], [7.65, -4.42, 15.76], [1.54, -11.49, 16.83], [6.13, -5.3, 18.12], [3.08, -12.35, 19.41], [6.1, -3.54, 20.5], [1.54, -9.72, 6.7], [4.59, -2.65, 8.93], [0.0, -8.84, 10.09], [1.53, -9.72, 11.23], [0.0, -10.6, 13.48], [1.53, -9.72, 15.76], [-0.0, -8.84, 16.84], [4.6, -2.66, 18.11], [1.55, -9.73, 19.42], [-0.02, -8.88, 20.43], [2.12, -9.4, 33.7], [-2.1, -7.65, 33.52], [6.37, -4.44, 33.26], [0.12, -0.23, 33.34], [4.62, -2.68, 33.52], [2.16, -2.04, 32.96], [1.52, -4.43, 33.1], [0.13, -8.27, 32.57], [3.77, -4.52, 32.05], [2.36, -8.4, 31.43], [1.64, -10.74, 31.44], [8.38, -4.82, 31.31], [-0.75, -10.13, 31.24], [-2.56, -8.32, 31.05], [5.92, -5.16, 30.86], [1.77, -3.37, 30.57], [0.31, -8.37, 29.84], [3.01, -5.26, 29.53], [4.63, -3.46, 29.25], [2.88, -12.23, 29.16], [2.87, -1.66, 29.14], [0.41, -1.01, 29.01], [1.95, -9.96, 28.82], [-1.7, -7.21, 28.43], [1.91, -3.49, 27.8], [0.55, -7.35, 27.37], [-0.2, -9.69, 27.18], [6.49, -3.75, 27.05], [-2.64, -9.04, 27.04], [2.48, -5.91, 26.97], [4.08, -4.09, 26.66], [2.22, -8.93, 26.36], [-1.55, -7.31, 25.66], [1.14, -4.18, 25.35], [2.74, -2.37, 25.07], [5.6, -3.26, 24.85], [0.98, -0.58, 24.93], [7.82, -5.25, 24.87], [0.15, -8.93, 24.79], [3.22, -4.76, 24.15], [2.39, -9.04, 23.68], [5.24, -4.78, 22.8], [-2.02, -8.51, 23.1], [-0.01, -10.37, 22.77], [0.09, -0.01, 22.6], [2.85, -11.55, 22.92], [2.1, -2.95, 22.66], [0.36, -7.75, 22.64], [-0.17, -2.78, 33.7], [4.79, -6.32, 33.52], [-0.52, -5.77, 33.26], [2.41, -6.86, 33.34], [-2.27, -4.01, 33.52], [4.46, -8.67, 32.96], [3.82, -11.06, 33.1], [7.02, -6.94, 32.57], [-3.11, -5.85, 32.05], [0.06, -1.77, 31.43], [-0.65, -4.11, 31.44], [1.49, -6.14, 31.31], [6.14, -8.81, 31.24], [4.33, -7.0, 31.05], [-0.96, -6.48, 30.86], [4.07, -10.0, 30.57], [7.2, -7.04, 29.84], [5.3, -11.89, 29.53], [-2.26, -4.79, 29.25], [0.59, -5.61, 29.16], [5.17, -8.29, 29.14], [2.71, -7.64, 29.01], [-0.35, -3.33, 28.82], [5.18, -5.88, 28.43], [4.21, -10.11, 27.8], [7.42, -6.02, 27.37], [6.69, -8.37, 27.21], [-0.37, -5.07, 27.08], [4.26, -7.69, 27.03], [4.77, -12.55, 26.96], [-2.8, -5.44, 26.71], [-0.09, -2.3, 26.37], [5.33, -5.95, 25.57], [3.44, -10.83, 25.36], [5.05, -9.02, 25.08], [-1.3, -4.52, 24.97], [3.27, -7.15, 24.94], [0.88, -6.56, 24.82], [7.01, -7.58, 24.85], [5.58, -11.48, 24.22], [-0.08, -2.36, 23.58], [-1.36, -6.2, 23.29], [4.84, -7.38, 23.08], [-2.14, -3.86, 22.89], [2.52, -6.68, 22.65], [0.65, -4.96, 22.87], [4.62, -9.77, 22.64], [7.03, -6.32, 22.81]], "largest_force_eV_per_A": 0.059}, "run_times": ["structure search with the learned potential PET-MAD and D3 (216 atoms): 981 s on 16 vCPUs (AMD EPYC).", "r²SCAN+rVV10 relaxation of a slab in our DFT code, 7 runs (96 to 216 atoms): 76 to 750 s each on 16 vCPUs (AMD EPYC).", "r²SCAN+rVV10 single point of a slab in our DFT code, 3 runs (216 atoms): 266 to 350 s each on 60 vCPUs (Intel Xeon).", "r²SCAN+rVV10 single point of a slab in our DFT code, 4 runs (96 to 120 atoms): 67 to 213 s each on 16 vCPUs (AMD EPYC, Intel Xeon)."]}